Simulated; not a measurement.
{"formula": "CsAlP2Se2S5", "space_group": "C2", "property": "spin–orbit splittings at the band edges", "method": {"name": "r²SCAN with spin–orbit coupling", "program": "dft", "known_error": "In our tests on 11 semiconductors with no atom heavier than tellurium, r²SCAN's split-off energies were typically 5% under the measured ones (in Carrier and Wei, arXiv:cond-mat/0403409), while its gaps are usually too narrow, and its spin splittings have had only one test against measurement (Sakano et al., arXiv:1205.3005)."}, "notes": ["The bands, and so the gap, were made self-consistent with spin–orbit coupling, with no atom moved.", "Coordinates of k are in the reciprocal axes of the conventional cell.", "The remaining notes are on the crystal's structure and ground state.", "The gap in r²SCAN+rVV10 is typically 20 to 30% too narrow, by our tests."], "structure": {"cell": {"a": 8.661, "b": 9.902, "c": 6.72, "beta": 95.25}, "sites": [["Cs", "2a", 0, 0, 0], ["Al", "2b", 0, 0.5942, 0.5], ["P", "4c", 0.199, 0.2373, 0.5729], ["Se", "4c", 0.1327, 0.415, 0.7343], ["S", "2b", 0, 0.1106, 0.5], ["S", "4c", 0.1685, 0.6146, 0.2385], ["S", "4c", 0.1791, 0.76, 0.6672]], "relaxed_in": "r²SCAN+rVV10", "starting_structure": "a calculated one from the Open Quantum Materials Database"}, "values": {"r²SCAN_gap_without_the_coupling_eV": 2.54, "r²SCAN_gap_with_the_coupling_eV": 2.51, "valence_top_at": "near k = (0, 0.25, 0)", "conduction_bottom_at": "Γ", "valence_spin_splitting_meV": 50, "conduction_spin_splitting_meV": 0, "conduction_spin_splitting_coefficient_α_eV_Å": 0.05}, "ground_state": {"method": "r²SCAN+rVV10", "program": "dft", "energy_above_hull_meV_per_atom": 7, "magnetic_order": "none"}, "notes_on_the_results": {"notes": ["Without the coupling, neither edge is a threefold level that lies clear of the other bands, so no split-off energy is given.", "Spins at the valence edge: the band's two branches lie 50 meV apart. The edge lies 0.159 Å⁻¹ from Γ, where time reversal makes them meet, and 45 meV higher than the band there. The mean of the two branches is higher at the edge too, and without the coupling the edge already lies 0.16 Å⁻¹ from Γ. So it has been moved by something besides the splitting, and no linear coefficient describes it. Close to Γ the band's branches part by 2αk, with α of 0.39 eV Å along [0 1 0], 0.12 along [1 0 0], and next to nothing at right angles to both, which doesn't count as the edge's.", "Spins at the conduction edge: the band's two branches lie within 1 meV of each other. Near Γ they part by 2αk, with a linear coefficient α of 0.05 eV Å roughly along [1 0 −3], under 0.05 roughly along [2 0 1], and next to nothing at right angles to both. The spins turn the opposite way to k as k goes round the point, in Dresselhaus's pattern. Their component along any one axis makes up at most 76% of their squared length, with each direction of k weighted by its splitting squared. Rashba's pattern makes up 2% of the spins' squared length, with the same weights."]}, "run_times": {"this_property": ["r²SCAN single point, 2 runs (11 atoms): 12 s (36 k-points) and 33 s (150 k-points) on 4 vCPUs (Intel Xeon).", "r²SCAN single point with band energies (11 atoms, 36 k-points, bands at 85 k-points): 18 s on 16 vCPUs (Intel Xeon).", "r²SCAN single point with band energies (11 atoms, 36 k-points, bands at 29 k-points): 24 s on 4 vCPUs (Intel Xeon).", "r²SCAN+SOC single point with band energies (11 atoms, 36 k-points, with a search for the band edges over many further k-points): 56 s on 16 vCPUs (Intel Xeon).", "Together these used 24 vCPU-minutes."]}}